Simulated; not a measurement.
{"formula": "KSr2LaTe4", "space_group": "P2/m", "property": "band gap", "method": {"name": "HSE06, without phonons or spin–orbit coupling, but for the values that name the coupling", "program": "dft", "known_error": "In our tests on 150 semiconductors to which it gave 1 to 4 eV, HSE06 missed the measured gap by 0.3 eV on average, and was up to about 1 eV too narrow in ionic ones."}, "notes": ["The change that spin–orbit coupling makes to the gap is from HSE06 made self-consistent with it.", "In our tests on 16 gaps under 4 eV, HSE06 with the coupling was 0.2 eV narrower than measured on average, and it can be 1 eV narrower in an ionic crystal."], "values": {"band_gap_eV": 1.65, "gap_type": "direct", "valence_top_at": "Γ", "conduction_bottom_at": "Γ", "least_direct_gap_eV": 1.65, "band_gap_with_spin_orbit_eV": 1.37, "least_direct_gap_with_spin_orbit_eV": 1.37}, "structure": {"cell": {"a": 8.097, "b": 4.718, "c": 8.2, "beta": 108.72}, "sites": [["K", "1a", 0, 0, 0], ["Sr", "1e", 0.5, 0.5, 0], ["Sr", "1g", 0.5, 0, 0.5], ["La", "1f", 0, 0.5, 0.5], ["Te", "2m", 0.2447, 0, 0.7392], ["Te", "2n", 0.2529, 0.5, 0.2653]], "relaxed_in": "r²SCAN+rVV10", "starting_structure": "a calculated one from the Alexandria database"}, "ground_state": {"method": "r²SCAN+rVV10", "program": "dft", "energy_above_hull_meV_per_atom": 44, "band_gap_eV": 1.34, "band_gap_with_spin_orbit_eV": 1.09, "magnetic_order": "none"}, "run_times": {"this_property": ["HSE06 single point with band energies (8 atoms, 54 k-points, bands at 4 k-points): 24 s on 16 vCPUs (Intel Xeon).", "HSE06 single point (8 atoms, 12 k-points): 4 s on 16 vCPUs (AMD EPYC).", "HSE06+SOC single point (8 atoms, 12 k-points): 58 s on 16 vCPUs (Intel Xeon).", "Together these used 23 vCPU-minutes."]}}